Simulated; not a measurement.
{"formula": "NbNi4Rh", "space_group": "F-43m", "property": "plasma frequency and Fermi velocity", "method": {"name": "r²SCAN", "program": "The DFT code and BoltzTraP2 26.3.1", "known_error": "In our tests on 28 metals, its plasma frequencies missed the measured ones by 13% in the median and were mostly too high, most of all in the magnets Fe and FeSn, at 1.7 and 2.6 times the measured."}, "notes": ["BoltzTraP2 interpolated the bands from 256 irreducible k-points. The sums over the Fermi surface are at 300 K, without spin–orbit coupling. The plasma frequency is Drude's, unscreened. All electrons are taken to have one mean free path λ, which isn't calculated. Correlations that make electrons heavier are left out.", "These are the figures of the magnetic order that is given, and can change much with that order."], "caution": "The crystal's structure or ground state is in some doubt; see the notes after the results.", "values": {"plasma_frequency_eV": 2.88, "rms_fermi_velocity_1e5_m_per_s": 2.6, "resistivity_times_mean_free_path_1e-16_ohm_m2": 17.1, "spin_polarisation_of_current_percent": 15}, "structure": {"cell": {"a": 6.609}, "sites": [["Nb", "4a", 0, 0, 0], ["Ni", "16e", 0.6241, 0.6241, 0.6241], ["Rh", "4c", 0.25, 0.25, 0.25]], "relaxed_in": "r²SCAN", "starting_structure": "a calculated one from the Open Quantum Materials Database"}, "ground_state": {"method": "r²SCAN", "program": "dft", "energy_above_hull_meV_per_atom": 0, "magnetic_order": "ferromagnetic"}, "notes_on_the_results": {"notes": ["The mean plasma frequency is 2.18 eV for the majority spin and 1.88 eV for the minority spin, which add in squares. In these sums the two spins have 0.23 and 0.34 states per eV and atom, with root-mean-square velocities of 3.10 and 2.19 × 10⁵ m/s. With one relaxation time, the current's spin polarisation is 15%, in favour of the majority spin.", "The remaining notes are on the crystal's structure and ground state.", "DFT often gives a metal weak moments that the real one lacks, so this one's may not be real.", "The ground state leaves out spin–orbit coupling, which is strong on Rh, and can change or remove the moments, and with them the order and any gap."]}, "run_times": {"this_property": ["r²SCAN single point with band energies, 2 runs (6 atoms, 12×12×12 k-mesh, spin-polarised): 29 s (bands at 45 k-points) and 55 s (bands at 104 k-points) on 4 vCPUs (AMD EPYC).", "r²SCAN single point with band energies (6 atoms, 12×12×12 k-mesh, bands at 320 k-points, spin-polarised): 23 s on 16 vCPUs (AMD EPYC).", "BoltzTraP2, band interpolation and Boltzmann transport, 3 runs (6 atoms, 12 bands): from 6 s (45 irreducible k-points) to 10 s (256 irreducible k-points) on 4 vCPUs (AMD EPYC), summing to 22 s.", "r²SCAN single point with band energies, 2 runs (6 atoms, 12×12×12 k-mesh, spin-polarised): 16 s (bands at 256 k-points) and 26 s (bands at 320 k-points) on 16 vCPUs (AMD EPYC).", "Together these used 24 vCPU-minutes."]}}